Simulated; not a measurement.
{"pair": "H–H", "atomic_numbers": [1, 1], "series": ["Short-range repulsion between H and another atom", "Short-range repulsion between two atoms of one element"], "about": "The energy of two neutral atoms as they're pushed together, over that of the separate atoms in the same method. It sets how an ion scatters and slows in plasma etching, sputtering and implantation. Each value is that of the lowest electronic state found with the nuclei at rest. A real collision can be too fast to stay in that state, and can eject electrons, and in a solid the neighbours change the last few eV.", "method": "All-electron calculations in PySCF, spin-unrestricted, with scalar relativity (spin-free X2C), Gaussian nuclei, density fitting and no spin–orbit coupling. The basis is Dyall's uncontracted all-electron triple-zeta one, to which we added even-tempered diffuse functions, and d and f functions in its gaps. It has no counterpoise correction. Of the functionals, r²SCAN is the main one, and only ωB97M-V has a term for dispersion.", "search": "At each distance r²SCAN searched the spins and the numbers of filled σ, π, δ and φ orbitals, in the like double-zeta basis, with real orbitals and the symmetry C2v. It moved one electron at a time, tried the neighbouring distances' configurations and orbitals, and tried opposite spins on the two atoms. The other methods ranked up to twelve of its configurations within 2 eV of its lowest, in that basis. Its own lowest few and each of theirs were then run in the triple-zeta basis, where each method gives its lowest. They all start from r²SCAN's orbitals, so they can miss a state that it puts higher or lacks, as where Hartree–Fock would part the two spins further, or slide into another of the same symmetry. No solution's stability was tested, so one may be a saddle point, and too high. For each free atom, up to eight within 2 eV were run in every method. A d-block atom was also run from every high-spin filling of its s and d orbitals, and of their hybrids. Under about 100 eV, Hartree–Fock then made a like search of its own for the pair, and gives the lower of its two results. MP2 and CCSD(T) weren't run on that search's states.", "correlated_methods": "CCSD(T) is unrestricted MP2 in the triple-zeta basis, plus the difference between CCSD(T) and MP2 in the double-zeta one, without its highest empty orbitals. For the pair it's the lowest over the configurations that are lowest in r²SCAN, ωB97M-V or MP2. A run with an amplitude over 0.6 has broken down, and isn't counted, for the pair or for an atom. CCSD(T) also needs the same Hartree–Fock determinant in both bases. So under 100 eV it isn't given where a jump in the difference between their MP2 correlation energies suggests otherwise, as at about 0.2% of points. MP2 and CCSD(T) correlate all 2 electrons.", "formulas": "ZBL, Kr–C and Molière aren't calculations of this pair. They're the general screened Coulomb formulas that simulators of sputtering and implantation use, with the last two on Firsov's screening length, as in SDTrimSP's manual (Mutzke et al., report IPP 2019-02).", "numerical_checks": "A sample of 89 pairs was searched again, about twice as widely. Atoms with open d shells are the hardest to search, and there is one such atom in 39 of those pairs, and two in 14. Of the sample's 1845 distances, the second search was over 0.05 eV lower at 5 (at worst by 0.08 eV, for Mg–La at 2.2 Å, or 4% of its energy of 2.11 eV), and the first at 4 (at worst by 0.12 eV, for Br–Zr at 2 Å, or 7.1% of its energy of -1.67 eV). At 24 test geometries of 12 pairs, a much finer grid, exact integrals on the same density, and dropping fewer nearly dependent functions each moved r²SCAN's repulsion by at most 0.004 eV, and at most 0.7%.", "lab_check": "This sort of pair hasn't been checked against measurements, which we have only for pairs of noble gases. Pairs of noble gases missed our check against 26 curves of 14 pairs, which were fitted to the scattering of fast beams between 1954 and 1974, and mostly come from one review (Leonas, Sov. Phys. Usp. 15, 266 (1973)). At the middles of those curves, from 0.4 to 78 eV, r²SCAN's closest approach is off by a mean 5.4% (the mark was 5%, the signed mean is +3.7% and the worst 13%), CCSD(T)'s by 5.4% and the ZBL formula's by 9.7%. In its changes between pairs, of a mean 0.61 Å, r²SCAN is off by 21% (the mark was a third), with the right sign in 219 of the 222 over 0.1 Å.", "free_atoms_in_r²SCAN": {"H": {"spin": 1, "highest_filled_level_eV": -8.03}}, "energies_eV": [{"distance_Å": 0.05, "r²SCAN": 236.9, "LDA": 237.7, "PBE0": 237.3, "ωB97M-V": 236.8, "Hartree–Fock": 238.1, "MP2": 237.2, "CCSD(T)": 237.1, "ZBL": 228.3, "Kr–C": 244.7, "Molière": 235.5}, {"distance_Å": 0.07, "r²SCAN": 155.3, "LDA": 156.0, "PBE0": 155.6, "ωB97M-V": 155.1, "Hartree–Fock": 156.4, "MP2": 155.5, "CCSD(T)": 155.4, "ZBL": 150.1, "Kr–C": 164.3, "Molière": 157.1}, {"distance_Å": 0.1, "r²SCAN": 94.72, "LDA": 95.37, "PBE0": 95.03, "ωB97M-V": 94.59, "Hartree–Fock": 95.84, "MP2": 94.97, "CCSD(T)": 94.82, "ZBL": 93.48, "Kr–C": 105.2, "Molière": 100.2}, {"distance_Å": 0.125, "r²SCAN": 67.01, "LDA": 67.62, "PBE0": 67.32, "ωB97M-V": 66.88, "Hartree–Fock": 68.12, "MP2": 67.25, "CCSD(T)": 67.1, "ZBL": 68.27, "Kr–C": 78.37, "Molière": 74.53}, {"distance_Å": 0.15, "r²SCAN": 48.97, "LDA": 49.54, "PBE0": 49.27, "ωB97M-V": 48.85, "Hartree–Fock": 50.06, "MP2": 49.2, "CCSD(T)": 49.05, "ZBL": 52.18, "Kr–C": 60.96, "Molière": 57.99}, {"distance_Å": 0.2, "r²SCAN": 27.4, "LDA": 27.88, "PBE0": 27.68, "ωB97M-V": 27.28, "Hartree–Fock": 28.46, "MP2": 27.6, "CCSD(T)": 27.44, "ZBL": 33.28, "Kr–C": 40.12, "Molière": 38.25}, {"distance_Å": 0.25, "r²SCAN": 15.44, "LDA": 15.83, "PBE0": 15.7, "ωB97M-V": 15.33, "Hartree–Fock": 16.47, "MP2": 15.62, "CCSD(T)": 15.46, "ZBL": 22.89, "Kr–C": 28.41, "Molière": 27.14}, {"distance_Å": 0.3, "r²SCAN": 8.205, "LDA": 8.509, "PBE0": 8.446, "ωB97M-V": 8.102, "Hartree–Fock": 9.22, "MP2": 8.37, "CCSD(T)": 8.207, "ZBL": 16.54, "Kr–C": 21.1, "Molière": 20.19}, {"distance_Å": 0.35, "r²SCAN": 3.603, "LDA": 3.827, "PBE0": 3.827, "ωB97M-V": 3.51, "Hartree–Fock": 4.605, "MP2": 3.758, "CCSD(T)": 3.59, "ZBL": 12.37, "Kr–C": 16.23, "Molière": 15.55}, {"distance_Å": 0.4, "r²SCAN": 0.588, "LDA": 0.738, "PBE0": 0.796, "ωB97M-V": 0.505, "Hartree–Fock": 1.582, "MP2": 0.736, "CCSD(T)": 0.563, "ZBL": 9.489, "Kr–C": 12.81, "Molière": 12.28}, {"distance_Å": 0.45, "r²SCAN": -1.414, "LDA": -1.333, "PBE0": -1.22, "ωB97M-V": -1.487, "Hartree–Fock": -0.424, "MP2": -1.27, "CCSD(T)": -1.449, "ZBL": 7.429, "Kr–C": 10.32, "Molière": 9.913}, {"distance_Å": 0.5, "r²SCAN": -2.744, "LDA": -2.726, "PBE0": -2.562, "ωB97M-V": -2.808, "Hartree–Fock": -1.754, "MP2": -2.6, "CCSD(T)": -2.786, "ZBL": 5.913, "Kr–C": 8.448, "Molière": 8.138}], "closest_approach": {"about": "The turning point of a head-on collision with that energy in the centre-of-mass frame, by interpolating each method's energies.", "values": [{"energy_eV": 1, "distance_Å": {"r²SCAN": 0.3918, "LDA": 0.3949, "PBE0": 0.3959, "ωB97M-V": 0.3902, "Hartree–Fock": 0.4125, "MP2": 0.3947, "CCSD(T)": 0.3914, "ZBL": 1.009, "Kr–C": 1.271, "Molière": 1.334}, "formulas'_errors_in_%_of_r²SCAN's_distance": {"ZBL": 157.5, "Kr–C": 224.4, "Molière": 240.4}, "of_the_methods_but_Hartree–Fock": {"spread_in_%_of_r²SCAN's_distance": 1.5, "against_ZBL": "all stop the atoms closer together"}}, {"energy_eV": 3, "distance_Å": {"r²SCAN": 0.3585, "LDA": 0.3615, "PBE0": 0.3617, "ωB97M-V": 0.3572, "Hartree–Fock": 0.374, "MP2": 0.3607, "CCSD(T)": 0.3583, "ZBL": 0.668, "Kr–C": 0.819, "Molière": 0.822}, "formulas'_errors_in_%_of_r²SCAN's_distance": {"ZBL": 86.5, "Kr–C": 128.6, "Molière": 129.3}, "of_the_methods_but_Hartree–Fock": {"spread_in_%_of_r²SCAN's_distance": 1.3, "against_ZBL": "all stop the atoms closer together"}}, {"energy_eV": 10, "distance_Å": {"r²SCAN": 0.2852, "LDA": 0.2878, "PBE0": 0.2871, "ωB97M-V": 0.2844, "Hartree–Fock": 0.2934, "MP2": 0.2865, "CCSD(T)": 0.2853, "ZBL": 0.3898, "Kr–C": 0.4576, "Molière": 0.4479}, "formulas'_errors_in_%_of_r²SCAN's_distance": {"ZBL": 36.6, "Kr–C": 60.4, "Molière": 57.0}, "of_the_methods_but_Hartree–Fock": {"spread_in_%_of_r²SCAN's_distance": 1.2, "against_ZBL": "all stop the atoms closer together"}}, {"energy_eV": 30, "distance_Å": {"r²SCAN": 0.192, "LDA": 0.1935, "PBE0": 0.1928, "ωB97M-V": 0.1916, "Hartree–Fock": 0.1952, "MP2": 0.1926, "CCSD(T)": 0.1921, "ZBL": 0.2131, "Kr–C": 0.2415, "Molière": 0.2345}, "formulas'_errors_in_%_of_r²SCAN's_distance": {"ZBL": 11.0, "Kr–C": 25.8, "Molière": 22.1}, "of_the_methods_but_Hartree–Fock": {"spread_in_%_of_r²SCAN's_distance": 0.9, "against_ZBL": "all stop the atoms closer together"}}, {"energy_eV": 100, "distance_Å": {"r²SCAN": 0.0964, "LDA": 0.0968, "PBE0": 0.0966, "ωB97M-V": 0.0963, "Hartree–Fock": 0.0971, "MP2": 0.0965, "CCSD(T)": 0.0964, "ZBL": 0.0952, "Kr–C": 0.104, "Molière": 0.1001}, "formulas'_errors_in_%_of_r²SCAN's_distance": {"ZBL": -1.2, "Kr–C": 7.9, "Molière": 3.9}, "of_the_methods_but_Hartree–Fock": {"spread_in_%_of_r²SCAN's_distance": 0.5, "against_ZBL": "all stop the atoms farther apart"}}]}, "momentum_transfer_cross_section": {"about": "The classical scattering integral of 1 − cos θ over the impact area, at that energy in the centre-of-mass frame, by our own quadrature. A calculated curve counts only where it's positive, so the pair's attraction is left out. The nuclear stopping is the energy that the moving atom loses to one at rest, integrated over the impact area, and so is that area times half its loss in a head-on collision. It's for the elements' mean masses, and leaves out electronic stopping.", "values": [{"energy_eV": 100, "area_Å²": {"r²SCAN": 0.0536, "LDA": 0.0543, "PBE0": 0.0539, "ωB97M-V": 0.0534, "Hartree–Fock": 0.0548, "MP2": 0.0538, "CCSD(T)": 0.0537, "ZBL": 0.0586, "Kr–C": 0.0738, "Molière": 0.0692}, "formulas'_errors_in_%_of_r²SCAN's_area": {"ZBL": 9.3, "Kr–C": 37.7, "Molière": 29.1}, "nuclear_stopping": {"H on H": {"energy_in_the_laboratory_eV": 200, "eV_Å²": {"r²SCAN": 5.36, "ZBL": 5.86}}}}]}, "electronic_states": {"about": "In r²SCAN. The screening is the energy as a share of the bare nuclei's repulsion. The spin is the excess of electrons with one spin over those with the other, or 2S. Where S² is well over S(S + 1), the determinant mixes several spin states, and its spin needn't be the true ground state's. Other methods' spins are given where their lowest configuration's differs. A dipole is positive if the second atom's end is. The next configuration's energy is over the lowest's, and is given only where one that was run lies within 1 eV. It has to differ in its numbers of σ, π, δ or φ electrons, or of doubly filled orbitals.", "values": [{"distance_Å": 0.05, "screening": 0.823, "electrons": "2 σ", "spin": 0, "S²": 0.0, "highest_filled_level_eV": -16.38, "starts_tried": 4}, {"distance_Å": 0.07, "screening": 0.755, "electrons": "2 σ", "spin": 0, "S²": 0.0, "highest_filled_level_eV": -16.24, "starts_tried": 5}, {"distance_Å": 0.1, "screening": 0.658, "electrons": "2 σ", "spin": 0, "S²": 0.0, "highest_filled_level_eV": -16.0, "starts_tried": 5}, {"distance_Å": 0.125, "screening": 0.582, "electrons": "2 σ", "spin": 0, "S²": 0.0, "highest_filled_level_eV": -15.77, "starts_tried": 5}, {"distance_Å": 0.15, "screening": 0.51, "electrons": "2 σ", "spin": 0, "S²": 0.0, "highest_filled_level_eV": -15.53, "starts_tried": 5}, {"distance_Å": 0.2, "screening": 0.381, "electrons": "2 σ", "spin": 0, "S²": 0.0, "highest_filled_level_eV": -15.02, "starts_tried": 5}, {"distance_Å": 0.25, "screening": 0.268, "electrons": "2 σ", "spin": 0, "S²": 0.0, "highest_filled_level_eV": -14.51, "starts_tried": 5}, {"distance_Å": 0.3, "screening": 0.171, "electrons": "2 σ", "spin": 0, "S²": 0.0, "highest_filled_level_eV": -14.02, "starts_tried": 5}, {"distance_Å": 0.35, "screening": 0.0876, "electrons": "2 σ", "spin": 0, "S²": 0.0, "highest_filled_level_eV": -13.56, "starts_tried": 5}, {"distance_Å": 0.4, "screening": 0.0163, "electrons": "2 σ", "spin": 0, "S²": 0.0, "highest_filled_level_eV": -13.12, "starts_tried": 5}, {"distance_Å": 0.45, "screening": -0.0442, "electrons": "2 σ", "spin": 0, "S²": 0.0, "highest_filled_level_eV": -12.7, "starts_tried": 5}, {"distance_Å": 0.5, "screening": -0.0953, "electrons": "2 σ", "spin": 0, "S²": 0.0, "highest_filled_level_eV": -12.32, "starts_tried": 5}]}, "convergence_with_the_basis": [{"distance_Å": 0.05, "r²SCAN_eV": {"double_zeta": 237.0, "triple_zeta": 236.9, "quadruple_zeta": 236.9}, "triple_over_quadruple_in_%": 0.0}, {"distance_Å": 0.2, "r²SCAN_eV": {"double_zeta": 27.42, "triple_zeta": 27.4, "quadruple_zeta": 27.39}, "triple_over_quadruple_in_%": 0.0}, {"distance_Å": 0.35, "r²SCAN_eV": {"double_zeta": 3.634, "triple_zeta": 3.603, "quadruple_zeta": 3.584}, "triple_over_quadruple_in_%": 0.5}], "against_VASP": {"about": "How close VASP's PAW files can come. These are other runs than those above: r²SCAN without spin and with Fermi smearing of 0.3 eV, for the pair and its atoms, so that both codes treat spin and occupations alike. The values are free energies. VASP had its PBE-made files, a cubic box of 11 Å and the stated cutoff. Its error is against PySCF with all electrons, and includes those of its frozen cores, its overlapping spheres, its cutoff and its box, and that of PySCF's basis. The box's reached 3.5% in tests with Cs, at 3 eV. VASP's error is given as a percentage only where the all-electron repulsion is over 3 eV. A null is a run that didn't converge or finish, as VASP's may not where its spheres overlap far.", "values": [{"distance_Å": 0.2, "all_electrons_eV": 25.66, "VASP_eV": {"H at 400 eV": 28.5, "H_h_GW at 900 eV": 26.93}, "error_in_%": {"H at 400 eV": 11.1, "H_h_GW at 900 eV": 4.9}}, {"distance_Å": 0.25, "all_electrons_eV": 13.69, "VASP_eV": {"H at 400 eV": 15.58, "H_h_GW at 900 eV": 14.38}, "error_in_%": {"H at 400 eV": 13.7, "H_h_GW at 900 eV": 5.0}}, {"distance_Å": 0.3, "all_electrons_eV": 6.461, "VASP_eV": {"H at 400 eV": 7.63, "H_h_GW at 900 eV": 6.782}, "error_in_%": {"H at 400 eV": 18.1, "H_h_GW at 900 eV": 5.0}}, {"distance_Å": 0.35, "all_electrons_eV": 1.859, "VASP_eV": {"H at 400 eV": 2.538, "H_h_GW at 900 eV": 1.989}}, {"distance_Å": 0.4, "all_electrons_eV": -1.156, "VASP_eV": {"H at 400 eV": -0.789, "H_h_GW at 900 eV": -1.112}}, {"distance_Å": 0.45, "all_electrons_eV": -3.158, "VASP_eV": {"H at 400 eV": -2.975, "H_h_GW at 900 eV": -3.146}}, {"distance_Å": 0.5, "all_electrons_eV": -4.487, "VASP_eV": {"H at 400 eV": -4.403, "H_h_GW at 900 eV": -4.483}}, {"distance_Å": 0.6, "all_electrons_eV": -5.903, "VASP_eV": {"H at 400 eV": -5.883, "H_h_GW at 900 eV": -5.899}}, {"distance_Å": 0.7, "all_electrons_eV": -6.374, "VASP_eV": {"H at 400 eV": -6.36, "H_h_GW at 900 eV": -6.37}}]}, "run_times": ["a free atom's levels in PySCF, in r²SCAN and then Hartree–Fock, to choose its frozen core (1 atoms): 2 s on 16 vCPUs (AMD EPYC).", "all-electron runs of a free atom in PySCF: a search of its configurations in r²SCAN, and then LDA, PBE0, ωB97M-V, Hartree–Fock, MP2 and CCSD(T) (1 atoms): 9 s on 16 vCPUs (AMD EPYC).", "all-electron runs of the pair at each distance in PySCF: a search of its configurations in r²SCAN, and then LDA, PBE0, ωB97M-V, Hartree–Fock, MP2 and CCSD(T) (2 atoms): 20 s on 16 vCPUs (AMD EPYC).", "a search of the pair's configurations, in all-electron Hartree–Fock in PySCF (2 atoms): 7 s on 16 vCPUs (Intel Xeon).", "all-electron r²SCAN single points without spin in PySCF, of the pair and its atoms (2 atoms): 6 s on 16 vCPUs (AMD EPYC)."]}